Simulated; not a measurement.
{"formula": "CaRuSi3", "space_group": "I4mm", "property": "electric field gradients and quadrupole couplings", "method": {"name": "r²SCAN", "program": "dft", "known_error": "In our tests on 74 crystals, 83 quadrupole couplings of various elements lay typically 10% from the measured ones, and within 25% four times in five, though small ones can be far off."}, "notes": ["The gradients are for atoms at rest. Vzz is the tensor's principal value of largest size. A coupling is the size of eQVzz/h, for the isotope's tabulated quadrupole moment Q (Stone, IAEA, INDC(NDS)-0833, 2021). A site's number counts its element's sites in the structure's order."], "caution": "Some of these results are doubtful; see the notes after them.", "values": {"sites": {"Ca": {"Vzz_1e21_V_per_m2": 1.32, "asymmetry": 0.0, "Vzz_axis": "along c", "isotope": "43Ca", "quadrupole_coupling_size_MHz": 1.3, "highest_NQR_line_MHz": 0.279}, "Ru": {"Vzz_1e21_V_per_m2": -3.56, "asymmetry": 0.0, "isotope": "101Ru", "quadrupole_coupling_size_MHz": 39.6, "highest_NQR_line_MHz": 11.9}, "Si1": {"Vzz_1e21_V_per_m2": -3.32, "asymmetry": 0.0}, "Si2": {"Vzz_1e21_V_per_m2": 6.2, "asymmetry": 0.06}}}, "structure": {"cell": {"a": 4.114, "c": 10.134}, "sites": [["Ca", "2a", 0, 0, 0], ["Ru", "2a", 0, 0, 0.3487], ["Si", "2a", 0, 0, 0.5845], ["Si", "4b", 0, 0.5, 0.2369]], "relaxed_in": "r²SCAN", "starting_structure": "a calculated one from the Alexandria database"}, "ground_state": {"method": "r²SCAN", "program": "dft", "energy_above_hull_meV_per_atom": 92, "magnetic_order": "none"}, "notes_on_the_results": {"notes": ["At Ru, Si1 and Si2, a coarser mesh of k-points may change the gradient by up to a quarter, or by 0.04 × 10²¹ V/m² where it is small."]}, "run_times": {"this_property": ["r²SCAN single point with electric field gradients, 2 runs (5 atoms): 17 s (2,304 k-points) and 28 s (4,608 k-points) on 4 vCPUs (AMD EPYC)."]}}